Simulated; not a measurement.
{"formula": "LaNiSi", "space_group": "P6_3/mmc", "property": "relaxed structure and formation energy", "method": {"name": "r²SCAN", "program": "dft", "known_error": "On alloys and other crystals with few anions or none in our tests, it missed measured formation enthalpies by 0.05 eV per atom and volumes by 1.5% on average. Its competing phases and elements may have used any of our builds. Put on one zero, their energies agreed within 0.13 meV per atom in nine of ten, but about one magnetic run in fifty ended in another state."}, "notes": ["A learned potential took the relaxation's first steps, and DFT finished it. No distortion of lower symmetry was looked for, except any that an order of spins or orbitals brings, so the crystal may be unstable against one.", "The hull is built from a list of measured and predicted phases of these elements, in the same method. Most of those were relaxed by a learned potential and then loosely by DFT, which in a few left the potential's cell as it was.", "In our tests the cohesive energies of 22 transition metals missed by 0.4 eV per atom on average, and a compound carries its elements' errors in proportion.", "The states at the Fermi level are averaged over about 0.1 eV.", "The formation energy is relative to double hcp La, ferromagnetic fcc Ni and diamond Si."], "caution": "Some of these results are doubtful; see the notes after them.", "values": {"formation_energy_eV_per_atom": -0.727, "energy_above_hull_meV_per_atom": 33, "cohesive_energy_eV_per_atom": 5.14, "band_gap_eV": 0.0, "states_at_fermi_level_per_eV_per_atom": 0.89, "unenhanced_sommerfeld_coefficient_mJ_per_K2_per_mol_of_atoms": 2.11, "density_g_per_cm3": 6.07, "volume_Å3_per_atom": 20.58, "magnetic_order": "none", "dimensions_of_bonding": 3, "is_polar": false, "nearest_neighbours_Å": {"Ni–Si": 2.33, "La–Ni": 3.2}, "neighbours": {"La": "6 Ni at 3.20 Å, 6 Si at 3.20 Å and 6 La at 4.03 Å", "Ni": "3 Si at 2.33 Å and 6 La at 3.20 Å", "Si": "3 Ni at 2.33 Å and 6 La at 3.20 Å"}, "lowest_mixture_of_other_formulas": [{"formula": "La3Ni3Si2", "space_group": "Pnma", "share_of_atoms": 0.381, "formation_energy_eV_per_atom": -0.661, "structure_is_from": "Alexandria"}, {"formula": "La2Ni3Si2", "space_group": "P2_1/c", "share_of_atoms": 0.333, "formation_energy_eV_per_atom": -0.709}, {"formula": "La2NiSi3", "space_group": "P6/mmm", "share_of_atoms": 0.286, "formation_energy_eV_per_atom": -0.876, "structure_is_by_analogy": true}], "energy_above_that_mixture_meV_per_atom": 11}, "measured": ["Measured on LaNiSi (I41md): Sommerfeld coefficient 2.96 mJ/(K² mol of atoms) (from the normal-state heat capacity, on a polycrystal).", "Measured on LaNiSi (I41md): band gap 0 eV (a metal, no gap)."], "structure": {"cell": {"a": 4.033, "c": 8.767}, "sites": [["La", "2a", 0, 0, 0], ["Ni", "2c", "1/3", "2/3", 0.25], ["Si", "2d", "1/3", "2/3", 0.75]], "relaxed_in": "r²SCAN", "before_relaxation": {"source": "a calculated one from the Alexandria database", "space_group": "P6_3/mmc", "cell": {"a": 4.057, "c": 8.676}, "sites": [["La", "2a", 0, 0, 0], ["Ni", "2c", "1/3", "2/3", 0.25], ["Si", "2d", "1/3", "2/3", 0.75]]}}, "notes_on_the_results": {"notes": ["The crystal lies 33 meV per atom above another structure of this formula, one from Alexandria in space group P2_13. That structure has a formation energy of −0.760 eV per atom and 20.1 Å³ per atom, and is listed with 12 atoms in its primitive cell. On its own mesh of k-points, that structure's gap is zero in r²SCAN.", "Another structure of this formula, one from the Materials Project in space group I4_1md, lies 7 meV per atom below the crystal.", "No lower state came from starting with parallel or opposed spins."]}, "run_times": {"relaxation_and_ground_state": ["The learned potential PET-OMat, first guess at the structure, which DFT may not use (6 atoms): 13 s on 4 vCPUs (AMD EPYC).", "r²SCAN single point, 12 runs: from 11 s (6 atoms, 324 k-points, light settings) to 30 s (6 atoms, 324 k-points, spin-polarised, light settings) on 4 vCPUs (Intel Xeon), summing to 3.7 min.", "r²SCAN single point, 4 runs (12 atoms, 200 k-points, spin-polarised, light settings): 12 to 15 s each on 16 vCPUs (Intel Xeon), summing to 54 s.", "r²SCAN relaxation (6 atoms, 405 k-points, 5 steps): 16 s on 4 vCPUs (Intel Xeon).", "r²SCAN single point with band energies (6 atoms, 500 k-points, bands at 158 k-points): 11 s on 4 vCPUs (Intel Xeon).", "Together these used 32 vCPU-minutes."]}}